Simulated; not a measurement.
{"formula": "MgGa2VO6", "space_group": "P1", "property": "electric field gradients and quadrupole couplings", "method": {"name": "r²SCAN+U (U = 1 eV on V)", "program": "dft", "known_error": "In our tests on 74 crystals, none a known magnet or with a U, 83 quadrupole couplings lay typically 10% from the measured ones, but small ones can be far off, and in four salts with nearly degenerate d orbitals Fe's Mössbauer splittings were mostly 1.6 to 3 times too large."}, "notes": ["The gradients are for atoms at rest. Vzz is the tensor's principal value of largest size. A coupling is the size of eQVzz/h, for the isotope's tabulated quadrupole moment Q (Stone, IAEA, INDC(NDS)-0833, 2021). A site's number counts its element's sites in the structure's order.", "The gradients are those of the magnetic state, whose order, uneven filling of the orbitals or slight distortion can give a site a gradient or an asymmetry that the structure's symmetry forbids. Where it makes a site's atoms differ, the largest is given. An NQR line leaves out the hyperfine field of that order, which would split it.", "The remaining notes are on the crystal's structure and ground state.", "r²SCAN+U can choose the wrong magnetic order, or give one to a crystal that really has none.", "A U can give moments to a compound with one d electron that really has none, as it does the metal SrVO₃, and VO₂, whose ions really pair."], "caution": "Some of these results are doubtful; see the notes after them.", "structure": {"cell": {"a": 4.941, "b": 5.034, "c": 5.33, "alpha": 62.17, "beta": 89.59, "gamma": 60.98}, "sites": [["Mg", "1a", 0, 0, 0], ["Ga", "1a", 0.2962, 0.4176, 0.8699], ["Ga", "1a", 0.7804, 0.4417, 0.359], ["V", "1a", 0.496, 0.0052, 0.4866], ["O", "1a", 0.1, 0.4988, 0.1861], ["O", "1a", 0.2354, 0.8952, 0.6829], ["O", "1a", 0.4109, 0.912, 0.1849], ["O", "1a", 0.5957, 0.2131, 0.6777], ["O", "1a", 0.6891, 0.2236, 0.1905], ["O", "1a", 0.8955, 0.5395, 0.6672]], "relaxed_in": "r²SCAN+U (U = 1 eV on V)", "starting_structure": "a calculated one from the Alexandria database"}, "values": {"sites": {"Mg": {"Vzz_1e21_V_per_m2": 0.97, "asymmetry": 0.53, "isotope": "25Mg", "quadrupole_coupling_size_MHz": 4.65, "highest_NQR_line_MHz": 1.33}, "Ga1": {"Vzz_1e21_V_per_m2": 3.1, "asymmetry": 0.57, "Vzz_axis": "towards a neighbouring O", "isotope": "69Ga", "quadrupole_coupling_size_MHz": 12.8, "highest_NQR_line_MHz": 6.74}, "Ga2": {"Vzz_1e21_V_per_m2": 5.52, "asymmetry": 0.21, "Vzz_axis": "at 43° to its shortest bond (to O)", "isotope": "69Ga", "quadrupole_coupling_size_MHz": 22.8, "highest_NQR_line_MHz": 11.5}, "V": {"Vzz_1e21_V_per_m2": 6.23, "asymmetry": 0.18, "isotope": "51V", "quadrupole_coupling_size_MHz": 7.83, "highest_NQR_line_MHz": 1.67}, "O1": {"Vzz_1e21_V_per_m2": -5.18, "asymmetry": 0.93, "isotope": "17O", "quadrupole_coupling_size_MHz": 3.21, "highest_NQR_line_MHz": 0.859}, "O2": {"Vzz_1e21_V_per_m2": 4.33, "asymmetry": 0.2, "isotope": "17O", "quadrupole_coupling_size_MHz": 2.68, "highest_NQR_line_MHz": 0.798}, "O3": {"Vzz_1e21_V_per_m2": -4.52, "asymmetry": 0.84, "isotope": "17O", "quadrupole_coupling_size_MHz": 2.8, "highest_NQR_line_MHz": 0.76}, "O4": {"Vzz_1e21_V_per_m2": -6.02, "asymmetry": 0.97, "isotope": "17O", "quadrupole_coupling_size_MHz": 3.73, "highest_NQR_line_MHz": 0.99}, "O5": {"Vzz_1e21_V_per_m2": 4.56, "asymmetry": 0.74, "isotope": "17O", "quadrupole_coupling_size_MHz": 2.82, "highest_NQR_line_MHz": 0.78}, "O6": {"Vzz_1e21_V_per_m2": 4.65, "asymmetry": 0.93, "isotope": "17O", "quadrupole_coupling_size_MHz": 2.88, "highest_NQR_line_MHz": 0.77}}}, "ground_state": {"method": "r²SCAN+U", "program": "dft", "energy_above_hull_meV_per_atom": 63, "magnetic_order": "ferromagnetic", "kind_of_order_is_decided_in_this_method": false}, "notes_on_the_results": {"notes": ["By Löwdin's projections, Ga1's p orbital along the axis of Vzz holds 0.44 electrons, and the two across it 0.45 each on average; Ga2's p orbital along the axis of Vzz holds 0.43 electrons, and the two across it 0.46 each on average. These counts move charge from anions to cations, so they compare only between sites with like neighbours, and to about 0.03 electron. In our tests an imbalance of under 0.2 electron followed the gradient poorly.", "Where the asymmetry is near 1, Vzz's sign and axis say little.", "The remaining notes are on the crystal's structure and ground state.", "The magnetic order is undecided, since the lowest states are too close to rank with confidence.", "The gap depends on the order: in r²SCAN+U and on the same k-points, another state, with opposed spins and no net moment, has a gap that is 0.12 eV wider.", "The electrons with a U may settle in several states, and this is the lowest that a search found in this cell."]}, "run_times": {"this_property": ["r²SCAN+U single point with electric field gradients (10 atoms, 384 k-points, spin-polarised): 35 s on 16 vCPUs (AMD EPYC).", "r²SCAN+U single point (10 atoms, 384 k-points, spin-polarised): 42 s on 16 vCPUs (AMD EPYC).", "Together these used 21 vCPU-minutes."]}}